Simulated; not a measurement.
{"formula": "C7H8N2O3", "space_group": "Pnma", "property": "Bader charges", "method": {"name": "r²SCAN+rVV10, with Bader's analysis of the density", "program": "our DFT code", "known_error": "In our tests on over 100 crystals, our DFT code's and VASP's mean charges of an element differed by 0.01 e in the median, and by about 0.3 e at most, in perchlorates, where our DFT code's match a calculation with all the electrons."}, "notes": ["Sites are numbered by element in the order of the structure's list, and are given only where an element's atoms differ by 0.05 e or more.", "A Bader charge is not an oxidation state: in a salt it's usually smaller, and in an alloy it also counts how the atoms share the space.", "Our own script averages the atoms' charges, and gives any maximum of the density on a bond between two like atoms of a non-metal or metalloid to those atoms."], "caution": "The crystal's structure or ground state is in some doubt; see the notes after the results.", "values": {"mean_charges_e": {"C": 0.27, "H": 0.18, "O": -0.76, "N": -0.53}, "charges_of_unlike_sites_e": {"C1": 0.34, "C2": 0.59, "C3": 0.43, "C4": 0.56, "C5": -0.01, "C6": 0.01, "C7": 0.0, "H1": 0.48, "H2": 0.5, "H3": 0.08, "H4": 0.1, "H5": 0.09, "H6": 0.07, "H7": 0.04, "O1": -0.57, "O2": -0.55, "O3": -1.16, "N1": 0.24, "N2": -1.3}, "mean_basin_volumes_Å3": {"C": 9.2, "H": 5.3, "O": 14.7, "N": 11.6}}, "structure": {"cell": {"a": 15.892, "b": 6.192, "c": 7.07}, "sites": [["C", "4c", 0.0049, 0.25, 0.0988], ["C", "4c", 0.0138, 0.25, 0.2983], ["C", "4c", 0.2679, 0.25, 0.654], ["C", "4c", 0.3535, 0.25, 0.3805], ["C", "4c", 0.3604, 0.25, 0.1812], ["C", "4c", 0.4252, 0.25, 0.4883], ["C", "4c", 0.4377, 0.25, 0.0963], ["H", "4c", 0.0867, 0.25, 0.5343], ["H", "4c", 0.1423, 0.25, 0.3208], ["H", "4c", 0.2014, 0.25, 0.6887], ["H", "4c", 0.3033, 0.25, 0.097], ["H", "4c", 0.4233, 0.25, 0.6405], ["H", "4c", 0.443, 0.25, 0.9435], ["H", "8d", 0.2026, 0.6051, 0.213], ["O", "4c", 0.0634, 0.25, 0.804], ["O", "4c", 0.148, 0.25, 0.0454], ["O", "4c", 0.2743, 0.25, 0.4524], ["N", "4c", 0.0755, 0.25, 0.9778], ["N", "4c", 0.0873, 0.25, 0.3915]], "relaxed_in": "r²SCAN+rVV10", "starting_structure": "a measured one from the Crystallography Open Database"}, "ground_state": {"method": "r²SCAN+rVV10", "program": "our DFT code", "energy_above_hull_meV_per_atom": 372, "magnetic_order": "none"}, "notes_on_the_results": {"notes": ["The remaining notes are on the crystal's structure and ground state.", "In our tests on crystals of molecules, so narrow a gap in r²SCAN+rVV10 was typically 25 to 40% narrower than HSE06's, which may itself be too narrow."]}, "run_times": {"this_property": ["Our DFT code, r²SCAN+rVV10 single point with Bader charges (80 atoms, 60 k-points): 77 s on 16 vCPUs (Intel Xeon)."]}}